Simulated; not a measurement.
{"formula": "Cu6GeNbS8", "space_group": "P6_3mc", "property": "relaxed structure and formation energy", "method": {"name": "r²SCAN", "program": "dft", "known_error": "On compounds other than oxides and halides in our tests, it missed measured formation enthalpies by 0.06 eV per atom and volumes by 1.6% on average. Its competing phases and elements may have used any of our builds. Put on one zero, their energies agreed within 0.13 meV per atom in nine of ten, but about one magnetic run in fifty ended in another state."}, "notes": ["A learned potential took the relaxation's first steps, and DFT finished it. No distortion of lower symmetry was looked for, except any that an order of spins or orbitals brings, so the crystal may be unstable against one.", "The hull is built from a list of measured and predicted phases of these elements, in the same method. Most of those were relaxed by a learned potential and then loosely by DFT, which in a few left the potential's cell as it was.", "In our tests the cohesive energies of 22 transition metals missed by 0.4 eV per atom on average, and a compound carries its elements' errors in proportion.", "The states at the Fermi level are averaged over about 0.1 eV.", "A label such as Cu1 counts that element's sites, in the structure's order.", "Our list of phases has no other structure of this formula, so none was compared."], "structure": {"cell": {"a": 7.506, "c": 12.412}, "sites": [["Cu", "6c", 0.1598, 0.8402, 0], ["Cu", "6c", 0.4954, 0.5046, 0.2459], ["Ge", "2a", 0, 0, 0.2468], ["Nb", "2b", "1/3", "2/3", 0.8743], ["S", "2a", 0, 0, 0.4285], ["S", "2b", "1/3", "2/3", 0.6882], ["S", "6c", 0.1645, 0.8355, 0.183], ["S", "6c", 0.5008, 0.4992, 0.9356]], "relaxed_in": "r²SCAN", "before_relaxation": {"source": "a guess, made by putting other elements into another crystal's structure, and relaxing or resizing it with learned potentials", "space_group": "P6_3mc", "cell": {"a": 7.519, "c": 12.396}, "sites": [["Cu", "6c", 0.1607, 0.8393, 0], ["Cu", "6c", 0.4947, 0.5053, 0.2447], ["Ge", "2a", 0, 0, 0.2481], ["Nb", "2b", "1/3", "2/3", 0.8729], ["S", "2a", 0, 0, 0.43], ["S", "2b", "1/3", "2/3", 0.687], ["S", "6c", 0.1637, 0.8363, 0.1843], ["S", "6c", 0.4999, 0.5001, 0.9358]]}}, "values": {"formation_energy_eV_per_atom": -0.551, "energy_above_hull_meV_per_atom": 21, "cohesive_energy_eV_per_atom": 4.13, "band_gap_eV": 0.0, "states_at_fermi_level_per_eV_per_atom": 0.43, "unenhanced_sommerfeld_coefficient_mJ_per_K2_per_mol_of_atoms": 1.01, "density_g_per_cm3": 4.41, "volume_Å3_per_atom": 18.92, "magnetic_order": "none", "dimensions_of_bonding": 3, "is_polar": true, "nearest_neighbours_Å": {"Cu–S": 2.26, "Ge–S": 2.26, "Nb–S": 2.31}, "neighbours": {"Cu1 and Cu2": "4 S at 2.26 to 2.36 Å and 1 Nb at 2.74 Å [CuS₄ tetrahedron, angles 106 to 115°]", "Ge": "4 S (1 at 2.26 and 3 at 2.28 Å) [GeS₄ tetrahedron]", "Nb": "4 S at 2.31 Å and 6 Cu at 2.74 Å [NbS₄ tetrahedron]", "S1 and S3": "1 Ge at 2.26 to 2.28 Å and 3 Cu at 2.26 to 2.29 Å", "S2 and S4": "1 Nb at 2.31 Å and 3 Cu at 2.34 to 2.36 Å"}, "shortest_distances_of_other_pairs_Å": {"Cu–Cu": 3.6, "Cu–Ge": 3.7}, "lowest_mixture_of_other_formulas": [{"formula": "Cu3GeS4", "space_group": "I-42m", "share_of_atoms": 0.5, "formation_energy_eV_per_atom": -0.429, "structure_is_from": "Alexandria"}, {"formula": "Cu3NbS4", "space_group": "P-43m", "share_of_atoms": 0.5, "formation_energy_eV_per_atom": -0.715, "structure_is_from": "the Materials Project"}], "energy_above_that_mixture_meV_per_atom": 21}, "notes_on_the_results": {"notes": ["Through its 4 S, each Cu shares an edge with 1 Nb, and corners with 8 Cu (Cu–S–Cu 106 to 112°) and 2 Ge. Through its 4 S, Ge shares corners with 12 Cu. Through its 4 S, Nb shares edges with 6 Cu.", "The formation energy is relative to fcc Cu, diamond Ge, bcc Nb and orthorhombic S₈.", "The relaxed crystal is itself among the listed phases, one built by analogy with a form of Cu₆GeWS₈.", "No lower state came from starting with parallel or opposed spins.", "Its Fermi level lies about 0.3 eV below a gap of about 1.0 eV, with 2 holes between them for every 32 atoms."]}, "run_times": {"relaxation_and_ground_state": ["The learned potential PET-MAD, first guess at the structure, which DFT may not use (32 atoms): 13 s on 4 vCPUs (AMD EPYC).", "r²SCAN single point, 2 runs (32 atoms): 35 s (75 k-points, light settings) and 58 s (18 k-points, spin-polarised) on 4 vCPUs (AMD EPYC).", "r²SCAN single point, 12 runs: from 16 s (32 atoms, 108 k-points, light settings) to 2.7 min (64 atoms, 54 k-points, spin-polarised, light settings) on 16 vCPUs, summing to 8.2 min.", "r²SCAN relaxation (32 atoms, 75 k-points, 5 steps): 32 s on 16 vCPUs (AMD EPYC).", "r²SCAN single point with band energies (32 atoms, 108 k-points, bands at 60 k-points): 55 s on 16 vCPUs (AMD EPYC).", "Together these used 2.7 vCPU-hours."]}}